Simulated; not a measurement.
{"film": "amorphous SiO₂ of low density", "gas": "HF", "bond": "Si–O", "reaction": "Si–O + HF → Si–F + H–O", "method": "Plane-wave PAW DFT in VASP 6.6.1, at Γ, in fixed periodic cells with one molecule and no spin. The learned potential PET-MAD, with D3(BJ), proposed paths from each bond's roomiest sides, chose the bonds that DFT repeats, and chose the optimiser's steps. r²SCAN+rVV10 converged every minimum and saddle on its own forces at 400 eV, and relaxed down both sides of each saddle. Vibrations, and the energies that an outcome or a doubt quotes, are also at those settings. The other energies are single points at those structures, at 600 eV and with harder PAW datasets for most non-metals, in r²SCAN+rVV10, r²SCAN, rev-vdW-DF2 and PBE0-D3(BJ), of which the last three may prefer other structures. The top and the products were also tried as a triplet and with opposed spins, in r²SCAN+rVV10.", "cells": "The film is modelled by 5 periodic cells, with no surface, which were chosen from 12 for a low energy and a wide gap. Each was built from chosen groups, with no dangling bond, by Wooten, Winer and Weaire's bond switching on our own rough springs, at a chosen 1.8 g/cm³, so its chemistry is assumed, and a deposited film has more defects. The learned potential PET-MAD-S 1.6 then relaxed each, with or without a brief anneal, and kept whichever of 60 or more local disturbances lowered it, and r²SCAN+rVV10 relaxed it to zero stress. This record uses 3 of them, with their atoms relaxed again in VASP.", "atoms_in_a_cell": {"Si": 36, "O": 72}, "check_against_measurements": "These reactions missed our check against the literature, which is thin, and covers only H₂O and H₂ at Si–O, Ge–O, Si–Si and Si–N. With zero-point energies, r²SCAN+rVV10's lowest energies of reaction were 0.5 to 1.6 eV under four measured enthalpies, in silica, a sodium silicate and amorphous silicon, with one sign right. That mean error of 1.1 eV, or 530% of their size, misses both our first mark of 35% and the looser 0.3 eV that replaced it. Looking afterwards, we found each measured value between our lowest and typical ones, so these quickly made cells' most strained bonds are probably weaker than those that such measurements see. Only two of three measured orders were right, as H₂ came out harder to free from silicon than from its nitride. Two barriers met their mark of 25% on average, which says little: H₂'s release from silicon was 36% too high, and SiO₂'s typical barrier for H₂O matched a value that a model only extrapolates from the growth of cracks.", "known_errors": "In 14 such reactions of small molecules, all four functionals put the top too low against CCSD(T), by 0.16 to 0.23 eV on average (12 to 18%). So their agreement doesn't bound the error, and a rate may be 10³ to 10⁴ times too high at 25 °C, though tunnelling would raise the true one. Their energies of reaction were 0.03 to 0.05 eV off (4 to 8%). At 26 bonds in films, none of them a sulphide or selenide, our second DFT code agreed in r²SCAN+rVV10 to about 0.01 eV (1 to 2%). So did a 2×2×2 mesh, but for In₂O₃ and silicon's Si–Si, where it was 0.05 to 0.08 eV higher (3 to 13%). The search can miss the molecule's lowest pose near a bond, which leaves a barrier too low. The rest is by the learned potential. In a cell twice as wide, tops moved by 0.05 eV on average (3%) and products by 0.08 eV (13%), mostly down. The choice of random bonds leaves a typical value unsure by about 0.2 eV (11% of a top, and 27% of an energy of reaction), and a lowest value depends on these cells' few most strained bonds. In eight cases of silicon's compounds with no metal, a search with twice the effort moved no lowest or median top or energy of reaction by over 0.07 eV (7% of their mean size).", "definitions": "The molecule H–Y splits across one of the film's bonds M–X, to give M–Y and X–H. Here M is Si, X is O, and Y is the molecule's F. Energies over the free gas include the strain of making room in a cell of fixed volume, which a surface would spare, and which can outweigh the bonds' own energies in a dense film or for a large molecule. The molecule reacts alone, inside the film. A second molecule, a surface, a charge or a radical can lower the barrier greatly. Other reactions, as where H goes to an atom that isn't bonded to M, weren't searched, and may be easier or end lower. These products too may lie lower once they have moved further apart. The top is the path's highest saddle, and the barrier counts from the lowest minimum found before it, which is usually the intact molecule near the bond or bound to M. Its way through the film to that minimum isn't included, and may be the slower step. The potential also proposed other forms of the molecule and of the products near the path's two ends, and the ways between those and the path weren't followed. The energy of reaction is that of the products' lowest form found. Where the film relaxed lower once the gas was taken away, energies count from that. Rates are for one bond, by harmonic transition-state theory, with no tunnelling or back reaction. Only the molecule, M, X and X's own H vibrate, none more softly than 60 cm⁻¹. A prefactor goes with the barrier as given, and so holds the zero-point term. The rate at 1 bar is the rate once there times the chance that a molecule is there, in equilibrium with an ideal gas, and free energies have each gas at 1 bar. The film needn't last at these temperatures.", "search": "The cells have 432 such bonds. The potential searched 24 at random, and 24 more whose tops or products were their cell's lowest in a quicker look at the rest. At the random ones it found a saddle at 24. Those counts aren't DFT's.", "summary_eV": {"the lowest top over the free gas": {"r²SCAN+rVV10": 0.35, "r²SCAN": 0.46, "rev-vdW-DF2": 0.35, "PBE0-D3(BJ)": 0.49, "note": "M and X stay bonded."}, "the barrier at the bond with the lowest top": {"r²SCAN+rVV10": 0.72, "r²SCAN": 0.74, "rev-vdW-DF2": 0.7, "PBE0-D3(BJ)": 0.81, "note": "M and X stay bonded."}, "the lowest energy of reaction": {"r²SCAN+rVV10": -0.91, "r²SCAN": -0.82, "rev-vdW-DF2": -0.69, "PBE0-D3(BJ)": -0.79}, "a typical top over the free gas": {"r²SCAN+rVV10": 0.88, "r²SCAN": 1.04, "rev-vdW-DF2": 0.96, "PBE0-D3(BJ)": 1.07, "note": "It's over 3 bonds. M and X stay bonded at 2 of them."}, "a typical barrier": {"r²SCAN+rVV10": 1.2, "r²SCAN": 1.24, "rev-vdW-DF2": 1.23, "PBE0-D3(BJ)": 1.29, "note": "It's over 3 bonds. M and X stay bonded at 2 of them."}, "a typical energy of reaction": {"r²SCAN+rVV10": 0.31, "r²SCAN": 0.46, "rev-vdW-DF2": 0.43, "PBE0-D3(BJ)": 0.48, "note": "It's over 3 bonds. M and X stay bonded at 2 of them."}}, "methods_agree_on": {"the sign of the lowest energy of reaction": true, "the sign of a typical energy of reaction": true, "the order of the bonds' tops": false, "the order of their energies of reaction": true}, "bonds": [{"cell": 2, "atoms_M_and_X": [14, 51], "chosen_for": "being typical", "outcome": "The path has one saddle. The barrier counts from another minimum of the molecule's, which lies 0.15 eV under the path's start. M and X stay bonded in the products.", "over_the_free_gas_and_the_bare_film_eV": {"before the top": {"r²SCAN+rVV10": -0.36, "r²SCAN": -0.27, "rev-vdW-DF2": -0.32, "PBE0-D3(BJ)": -0.32}, "top": {"r²SCAN+rVV10": 0.88, "r²SCAN": 1.05, "rev-vdW-DF2": 1.0, "PBE0-D3(BJ)": 1.09}, "products": {"r²SCAN+rVV10": 0.19, "r²SCAN": 0.34, "rev-vdW-DF2": 0.34, "PBE0-D3(BJ)": 0.35}}, "barrier_eV": {"r²SCAN+rVV10": 1.24, "r²SCAN": 1.31, "rev-vdW-DF2": 1.33, "PBE0-D3(BJ)": 1.4}, "r²SCAN+rVV10": {"zero-point_energies_to_add_eV": {"before the top": 0.07, "top": 0.01, "products": 0.11}, "top's_imaginary_wavenumber_with_the_rest_of_the_film_held_per_cm": 433, "bare_film": {"M's_neighbours_Å": "O 1.61, O 1.62, O 1.62, O 1.65", "X's_neighbours_Å": "Si 1.61, Si 1.62", "angles_at_X_from_M_degrees": [146], "distances_Å": {"M–X": 1.61}, "Bader_charges": {"M": 3.26, "X": -1.63}, "gap_at_Γ_eV": {"r²SCAN+rVV10": 6.31, "PBE0-D3(BJ)": 8.24}}, "before the top": {"distances_Å": {"M–X": 1.6, "M–Y": 3.73, "Y–H": 0.94, "X–H": 3.14}, "Bader_charges": {"M": 3.25, "X": -1.63, "Y": -0.8, "H": 0.77}, "Y's_neighbours_Å": "H 0.94", "gap_at_Γ_eV": {"r²SCAN+rVV10": 6.29, "PBE0-D3(BJ)": 8.23}}, "top": {"distances_Å": {"M–X": 1.75, "M–Y": 1.91, "Y–H": 1.25, "X–H": 1.13}, "Bader_charges": {"M": 3.26, "X": -1.56, "Y": -0.81, "H": 0.69}, "gap_at_Γ_eV": {"r²SCAN+rVV10": 6.32, "PBE0-D3(BJ)": 8.26}}, "products": {"distances_Å": {"M–X": 1.95, "M–Y": 1.65, "Y–H": 3.16, "X–H": 0.97}, "Bader_charges": {"M": 3.28, "X": -1.48, "Y": -0.85, "H": 0.68}, "Y's_neighbours_Å": "Si 1.65", "gap_at_Γ_eV": {"r²SCAN+rVV10": 6.19, "PBE0-D3(BJ)": 8.13}}, "atoms_about_M_at_the_top_Å": "Si(M) 0.00 0.00 0.00; O 1.21 1.07 0.26; O -0.62 -0.12 -1.53; O 0.79 -1.46 0.08; O(X) -0.93 -0.25 1.47; F(Y) -1.21 1.46 0.22; H(H) -1.38 0.76 1.24; Si 1.58 2.14 -0.89; Si 0.82 -2.74 -0.91; Si -1.74 -1.35 2.39; O 0.34 3.13 -1.20; O -1.38 -2.80 1.83; O -2.08 2.19 -2.20; O -3.12 1.65 2.08; O -3.30 -0.94 2.30; O -1.21 -1.23 3.90; O -3.29 3.20 -0.09; Si -4.18 0.41 2.07", "rates": {"25 °C": {"log10_prefactor_per_s": 12.8, "log10_rate_once_there_per_s": -8.2, "log10_rate_at_1_bar_per_s": -9.4, "its_range_over_the_methods": [-12.9, -9.4], "free_energy_of_reaction_eV": 0.7}, "400 °C": {"log10_prefactor_per_s": 12.0, "log10_rate_once_there_per_s": 2.7, "log10_rate_at_1_bar_per_s": -1.3, "its_range_over_the_methods": [-2.9, -1.3], "free_energy_of_reaction_eV": 1.26}, "900 °C": {"log10_prefactor_per_s": 11.7, "log10_rate_once_there_per_s": 6.4, "log10_rate_at_1_bar_per_s": 1.5, "its_range_over_the_methods": [0.6, 1.5], "free_energy_of_reaction_eV": 1.97}}}}, {"cell": 2, "atoms_M_and_X": [27, 42], "chosen_for": "a low top", "outcome": "The path has 2 saddles. The barrier counts from another minimum of the molecule's, which lies 0.09 eV under the path's start. That minimum was found close by in another search, which may not be among these runs.", "over_the_free_gas_and_the_bare_film_eV": {"before the top": {"r²SCAN+rVV10": -0.37, "r²SCAN": -0.27, "rev-vdW-DF2": -0.35, "PBE0-D3(BJ)": -0.32}, "top": {"r²SCAN+rVV10": 0.37, "r²SCAN": 0.48, "rev-vdW-DF2": 0.38, "PBE0-D3(BJ)": 0.51}, "products": {"r²SCAN+rVV10": -0.44, "r²SCAN": -0.28, "rev-vdW-DF2": -0.31, "PBE0-D3(BJ)": -0.3}}, "barrier_eV": {"r²SCAN+rVV10": 0.74, "r²SCAN": 0.75, "rev-vdW-DF2": 0.73, "PBE0-D3(BJ)": 0.83}, "r²SCAN+rVV10": {"zero-point_energies_to_add_eV": {"before the top": 0.06, "top": -0.01, "products": 0.1}, "top's_imaginary_wavenumber_with_the_rest_of_the_film_held_per_cm": 669, "each_step's_start,_saddle_and_end_over_the_path's_start,_at_the_search's_settings,_eV": [[0.0, 0.58, 0.15], [0.15, 0.21, -0.14]], "bare_film": {"M's_neighbours_Å": "O 1.61, O 1.62, O 1.62, O 1.62", "X's_neighbours_Å": "Si 1.61, Si 1.64", "angles_at_X_from_M_degrees": [125], "distances_Å": {"M–X": 1.61}, "Bader_charges": {"M": 3.26, "X": -1.62}, "gap_at_Γ_eV": {"r²SCAN+rVV10": 6.31, "PBE0-D3(BJ)": 8.24}}, "before the top": {"distances_Å": {"M–X": 1.61, "M–Y": 3.49, "Y–H": 0.94, "X–H": 4.14}, "Bader_charges": {"M": 3.26, "X": -1.62, "Y": -0.77, "H": 0.75}, "Y's_neighbours_Å": "H 0.94", "gap_at_Γ_eV": {"r²SCAN+rVV10": 6.3, "PBE0-D3(BJ)": 8.24}}, "top": {"distances_Å": {"M–X": 1.75, "M–Y": 1.87, "Y–H": 1.2, "X–H": 1.18}, "Bader_charges": {"M": 3.27, "X": -1.56, "Y": -0.78, "H": 0.69}, "gap_at_Γ_eV": {"r²SCAN+rVV10": 6.33, "PBE0-D3(BJ)": 8.27}}, "products": {"distances_Å": {"M–X": 2.94, "M–Y": 1.58, "Y–H": 2.23, "X–H": 0.97}, "Bader_charges": {"M": 3.26, "X": -1.44, "Y": -0.84, "H": 0.64}, "Y's_neighbours_Å": "Si 1.58", "gap_at_Γ_eV": {"r²SCAN+rVV10": 6.3, "PBE0-D3(BJ)": 8.24}}, "atoms_about_M_at_the_top_Å": "Si(M) 0.00 0.00 0.00; O -0.45 -1.14 1.07; O -1.25 0.80 -0.67; O 0.47 -0.97 -1.28; O(X) 1.63 0.63 0.04; F(Y) 0.09 1.27 1.36; H(H) 1.21 1.27 0.94; Si -1.16 -2.56 0.79; Si -2.21 0.50 -1.94; Si 3.07 0.14 -0.63; O 3.48 -1.36 -0.20; O 3.05 0.23 -2.25; O 4.14 1.06 0.19; O 3.52 2.42 2.30", "rates": {"25 °C": {"log10_prefactor_per_s": 12.9, "log10_rate_once_there_per_s": 0.4, "log10_rate_at_1_bar_per_s": -0.4, "its_range_over_the_methods": [-2.8, -0.4], "free_energy_of_reaction_eV": 0.07}, "400 °C": {"log10_prefactor_per_s": 12.0, "log10_rate_once_there_per_s": 6.5, "log10_rate_at_1_bar_per_s": 2.8, "its_range_over_the_methods": [1.8, 2.8], "free_energy_of_reaction_eV": 0.61}, "900 °C": {"log10_prefactor_per_s": 11.7, "log10_rate_once_there_per_s": 8.6, "log10_rate_at_1_bar_per_s": 4.0, "its_range_over_the_methods": [3.4, 4.0], "free_energy_of_reaction_eV": 1.3}}}}, {"cell": 2, "atoms_M_and_X": [27, 48], "chosen_for": "a low top", "outcome": "The path has one saddle. The barrier counts from another minimum of the molecule's, which lies 0.04 eV under the path's start. M and X stay bonded in the products.", "over_the_free_gas_and_the_bare_film_eV": {"before the top": {"r²SCAN+rVV10": -0.37, "r²SCAN": -0.27, "rev-vdW-DF2": -0.35, "PBE0-D3(BJ)": -0.32}, "top": {"r²SCAN+rVV10": 0.35, "r²SCAN": 0.46, "rev-vdW-DF2": 0.35, "PBE0-D3(BJ)": 0.49}, "products": {"r²SCAN+rVV10": -0.09, "r²SCAN": 0.03, "rev-vdW-DF2": -0.04, "PBE0-D3(BJ)": 0.05}}, "barrier_eV": {"r²SCAN+rVV10": 0.72, "r²SCAN": 0.74, "rev-vdW-DF2": 0.7, "PBE0-D3(BJ)": 0.81}, "r²SCAN+rVV10": {"zero-point_energies_to_add_eV": {"before the top": 0.06, "top": -0.01, "products": 0.11}, "top's_imaginary_wavenumber_with_the_rest_of_the_film_held_per_cm": 648, "bare_film": {"M's_neighbours_Å": "O 1.61, O 1.62, O 1.62, O 1.62", "X's_neighbours_Å": "Si 1.62, Si 1.63", "angles_at_X_from_M_degrees": [129], "distances_Å": {"M–X": 1.62}, "Bader_charges": {"M": 3.26, "X": -1.63}, "gap_at_Γ_eV": {"r²SCAN+rVV10": 6.31, "PBE0-D3(BJ)": 8.24}}, "before the top": {"distances_Å": {"M–X": 1.62, "M–Y": 3.49, "Y–H": 0.94, "X–H": 3.62}, "Bader_charges": {"M": 3.26, "X": -1.62, "Y": -0.77, "H": 0.75}, "Y's_neighbours_Å": "H 0.94", "gap_at_Γ_eV": {"r²SCAN+rVV10": 6.3, "PBE0-D3(BJ)": 8.24}}, "top": {"distances_Å": {"M–X": 1.75, "M–Y": 1.87, "Y–H": 1.19, "X–H": 1.18}, "Bader_charges": {"M": 3.27, "X": -1.57, "Y": -0.79, "H": 0.69}, "gap_at_Γ_eV": {"r²SCAN+rVV10": 6.29, "PBE0-D3(BJ)": 8.24}}, "products": {"distances_Å": {"M–X": 1.91, "M–Y": 1.64, "Y–H": 1.98, "X–H": 0.98}, "Bader_charges": {"M": 3.28, "X": -1.5, "Y": -0.84, "H": 0.68}, "Y's_neighbours_Å": "Si 1.64", "gap_at_Γ_eV": {"r²SCAN+rVV10": 6.09, "PBE0-D3(BJ)": 8.04}}, "atoms_about_M_at_the_top_Å": "Si(M) 0.00 0.00 0.00; O -0.54 -1.12 1.04; O 1.51 0.62 0.08; O 0.32 -0.97 -1.32; O(X) -1.36 0.81 -0.74; F(Y) -0.55 1.37 1.16; H(H) -1.33 1.45 0.26; Si -1.26 -2.54 0.77; Si 2.90 0.16 -0.61; Si -2.38 0.50 -2.03; O -1.48 -0.29 -3.10; O -3.68 -0.35 -1.56; O -2.88 1.95 -2.53", "rates": {"25 °C": {"log10_prefactor_per_s": 12.9, "log10_rate_once_there_per_s": 0.8, "log10_rate_at_1_bar_per_s": -0.1, "its_range_over_the_methods": [-2.4, -0.1], "free_energy_of_reaction_eV": 0.43}, "400 °C": {"log10_prefactor_per_s": 12.0, "log10_rate_once_there_per_s": 6.7, "log10_rate_at_1_bar_per_s": 2.9, "its_range_over_the_methods": [1.9, 2.9], "free_energy_of_reaction_eV": 1.0}, "900 °C": {"log10_prefactor_per_s": 11.7, "log10_rate_once_there_per_s": 8.7, "log10_rate_at_1_bar_per_s": 4.1, "its_range_over_the_methods": [3.5, 4.1], "free_energy_of_reaction_eV": 1.74}}}}, {"cell": 2, "atoms_M_and_X": [28, 41], "chosen_for": "being typical", "outcome": "The path has one saddle. M and X stay bonded in the products.", "over_the_free_gas_and_the_bare_film_eV": {"before the top": {"r²SCAN+rVV10": -0.16, "r²SCAN": -0.01, "rev-vdW-DF2": -0.05, "PBE0-D3(BJ)": 0.03}, "top": {"r²SCAN+rVV10": 0.91, "r²SCAN": 1.07, "rev-vdW-DF2": 0.92, "PBE0-D3(BJ)": 1.12}, "products": {"r²SCAN+rVV10": 0.54, "r²SCAN": 0.7, "rev-vdW-DF2": 0.64, "PBE0-D3(BJ)": 0.72}}, "barrier_eV": {"r²SCAN+rVV10": 1.07, "r²SCAN": 1.08, "rev-vdW-DF2": 0.97, "PBE0-D3(BJ)": 1.09}, "r²SCAN+rVV10": {"zero-point_energies_to_add_eV": {"before the top": 0.09, "top": 0.01, "products": 0.09}, "top's_imaginary_wavenumber_with_the_rest_of_the_film_held_per_cm": 395, "bare_film": {"M's_neighbours_Å": "O 1.59, O 1.61, O 1.62, O 1.62", "X's_neighbours_Å": "Si 1.62, Si 1.63", "angles_at_X_from_M_degrees": [125], "distances_Å": {"M–X": 1.62}, "Bader_charges": {"M": 3.26, "X": -1.63}, "gap_at_Γ_eV": {"r²SCAN+rVV10": 6.31, "PBE0-D3(BJ)": 8.24}}, "before the top": {"distances_Å": {"M–X": 1.65, "M–Y": 3.09, "Y–H": 0.96, "X–H": 1.57}, "Bader_charges": {"M": 3.26, "X": -1.63, "Y": -0.81, "H": 0.76}, "Y's_neighbours_Å": "H 0.96", "gap_at_Γ_eV": {"r²SCAN+rVV10": 6.3, "PBE0-D3(BJ)": 8.23}}, "top": {"distances_Å": {"M–X": 1.76, "M–Y": 1.97, "Y–H": 1.31, "X–H": 1.09}, "Bader_charges": {"M": 3.27, "X": -1.58, "Y": -0.81, "H": 0.7}, "gap_at_Γ_eV": {"r²SCAN+rVV10": 6.18, "PBE0-D3(BJ)": 8.12}}, "products": {"distances_Å": {"M–X": 1.83, "M–Y": 1.67, "Y–H": 2.46, "X–H": 1.01}, "Bader_charges": {"M": 3.28, "X": -1.56, "Y": -0.86, "H": 0.7}, "Y's_neighbours_Å": "Si 1.67", "gap_at_Γ_eV": {"r²SCAN+rVV10": 5.7, "PBE0-D3(BJ)": 7.66}}, "atoms_about_M_at_the_top_Å": "Si(M) 0.00 0.00 0.00; O -0.96 1.12 -0.62; O 0.68 -1.15 -0.90; O 1.30 0.97 0.26; O(X) -0.17 -0.50 1.68; F(Y) -1.65 -1.06 0.20; H(H) -1.10 -0.99 1.39; Si 2.33 1.12 1.46; Si -2.36 1.36 -1.34; Si 1.01 -1.10 2.72; O 2.33 -0.29 2.31; O 1.02 -2.70 2.52; O -2.84 0.39 2.99; O -1.55 -3.16 2.23; Si -0.07 -3.74 1.90; O 0.53 -0.70 4.19; O -3.42 -3.33 0.33", "rates": {"25 °C": {"log10_prefactor_per_s": 13.9, "log10_rate_once_there_per_s": -4.3, "log10_rate_at_1_bar_per_s": -9.8, "its_range_over_the_methods": [-13.4, -9.8], "free_energy_of_reaction_eV": 1.05}, "400 °C": {"log10_prefactor_per_s": 13.2, "log10_rate_once_there_per_s": 5.2, "log10_rate_at_1_bar_per_s": -1.4, "its_range_over_the_methods": [-3.0, -1.4], "free_energy_of_reaction_eV": 1.65}, "900 °C": {"log10_prefactor_per_s": 13.0, "log10_rate_once_there_per_s": 8.4, "log10_rate_at_1_bar_per_s": 1.6, "its_range_over_the_methods": [0.7, 1.6], "free_energy_of_reaction_eV": 2.42}}}}, {"cell": 2, "atoms_M_and_X": [34, 86], "chosen_for": "low products", "outcome": "The path has one saddle. The barrier counts from another minimum of the molecule's, which lies 0.06 eV under the path's start. The products' lowest form is 0.13 eV under the path's own end.", "over_the_free_gas_and_the_bare_film_eV": {"before the top": {"r²SCAN+rVV10": -0.45, "r²SCAN": -0.34, "rev-vdW-DF2": -0.39, "PBE0-D3(BJ)": -0.38}, "top": {"r²SCAN+rVV10": 0.54, "r²SCAN": 0.66, "rev-vdW-DF2": 0.57, "PBE0-D3(BJ)": 0.68}, "products": {"r²SCAN+rVV10": -0.91, "r²SCAN": -0.82, "rev-vdW-DF2": -0.69, "PBE0-D3(BJ)": -0.79}}, "barrier_eV": {"r²SCAN+rVV10": 0.99, "r²SCAN": 1.0, "rev-vdW-DF2": 0.96, "PBE0-D3(BJ)": 1.06}, "r²SCAN+rVV10": {"zero-point_energies_to_add_eV": {"before the top": 0.07, "top": -0.01, "products": 0.12}, "top's_imaginary_wavenumber_with_the_rest_of_the_film_held_per_cm": 441, "bare_film": {"M's_neighbours_Å": "O 1.62, O 1.63, O 1.63, O 1.64", "X's_neighbours_Å": "Si 1.63, Si 1.64", "angles_at_X_from_M_degrees": [160], "distances_Å": {"M–X": 1.63}, "Bader_charges": {"M": 3.26, "X": -1.64}, "gap_at_Γ_eV": {"r²SCAN+rVV10": 6.31, "PBE0-D3(BJ)": 8.24}}, "before the top": {"distances_Å": {"M–X": 1.63, "M–Y": 2.88, "Y–H": 0.95, "X–H": 3.27}, "Bader_charges": {"M": 3.26, "X": -1.63, "Y": -0.79, "H": 0.76}, "Y's_neighbours_Å": "H 0.95", "gap_at_Γ_eV": {"r²SCAN+rVV10": 6.3, "PBE0-D3(BJ)": 8.26}}, "top": {"distances_Å": {"M–X": 1.83, "M–Y": 1.89, "Y–H": 1.15, "X–H": 1.21}, "Bader_charges": {"M": 3.27, "X": -1.56, "Y": -0.79, "H": 0.68}, "gap_at_Γ_eV": {"r²SCAN+rVV10": 6.15, "PBE0-D3(BJ)": 8.1}}, "products": {"distances_Å": {"M–X": 3.28, "M–Y": 1.57, "Y–H": 2.69, "X–H": 0.97}, "Bader_charges": {"M": 3.27, "X": -1.48, "Y": -0.84, "H": 0.67}, "Y's_neighbours_Å": "Si 1.57", "gap_at_Γ_eV": {"r²SCAN+rVV10": 6.24, "PBE0-D3(BJ)": 8.2}}, "atoms_about_M_at_the_top_Å": "Si(M) 0.00 0.00 0.00; O -1.45 0.09 0.76; O 1.19 0.64 0.93; O 0.47 -1.57 0.16; O(X) -0.11 -0.11 -1.82; F(Y) -0.20 1.74 -0.72; H(H) -0.19 1.08 -1.67; Si -2.80 -0.71 0.44; Si 1.28 0.67 2.55; Si 1.93 -2.24 0.11; O -2.43 -1.64 -0.84; Si -0.57 -0.61 -3.35; O -1.98 -1.38 -3.37; O -0.67 0.80 -4.14; O 0.50 -1.54 -4.13", "rates": {"25 °C": {"log10_prefactor_per_s": 13.3, "log10_rate_once_there_per_s": -3.5, "log10_rate_at_1_bar_per_s": -3.7, "its_range_over_the_methods": [-5.7, -3.7], "free_energy_of_reaction_eV": -0.38}, "400 °C": {"log10_prefactor_per_s": 12.5, "log10_rate_once_there_per_s": 5.0, "log10_rate_at_1_bar_per_s": 1.4, "its_range_over_the_methods": [0.4, 1.4], "free_energy_of_reaction_eV": 0.18}, "900 °C": {"log10_prefactor_per_s": 12.2, "log10_rate_once_there_per_s": 7.9, "log10_rate_at_1_bar_per_s": 3.2, "its_range_over_the_methods": [2.6, 3.2], "free_energy_of_reaction_eV": 0.9}}}}, {"cell": 3, "atoms_M_and_X": [5, 59], "chosen_for": "being typical", "outcome": "The path has one saddle. The barrier counts from another minimum of the molecule's, which lies 0.06 eV under the path's start.", "over_the_free_gas_and_the_bare_film_eV": {"before the top": {"r²SCAN+rVV10": -0.45, "r²SCAN": -0.33, "rev-vdW-DF2": -0.41, "PBE0-D3(BJ)": -0.38}, "top": {"r²SCAN+rVV10": 0.85, "r²SCAN": 0.99, "rev-vdW-DF2": 0.98, "PBE0-D3(BJ)": 1.01}, "products": {"r²SCAN+rVV10": 0.21, "r²SCAN": 0.34, "rev-vdW-DF2": 0.3, "PBE0-D3(BJ)": 0.36}}, "barrier_eV": {"r²SCAN+rVV10": 1.3, "r²SCAN": 1.32, "rev-vdW-DF2": 1.39, "PBE0-D3(BJ)": 1.39}, "r²SCAN+rVV10": {"zero-point_energies_to_add_eV": {"before the top": 0.07, "top": 0.0, "products": 0.11}, "top's_imaginary_wavenumber_with_the_rest_of_the_film_held_per_cm": 464, "bare_film": {"M's_neighbours_Å": "O 1.61, O 1.62, O 1.62, O 1.63", "X's_neighbours_Å": "Si 1.62, Si 1.63", "angles_at_X_from_M_degrees": [129], "distances_Å": {"M–X": 1.62}, "Bader_charges": {"M": 3.26, "X": -1.62}, "gap_at_Γ_eV": {"r²SCAN+rVV10": 6.31, "PBE0-D3(BJ)": 8.21}}, "before the top": {"distances_Å": {"M–X": 1.62, "M–Y": 3.91, "Y–H": 0.94, "X–H": 3.46}, "Bader_charges": {"M": 3.26, "X": -1.62, "Y": -0.8, "H": 0.77}, "Y's_neighbours_Å": "H 0.94", "gap_at_Γ_eV": {"r²SCAN+rVV10": 6.39, "PBE0-D3(BJ)": 8.3}}, "top": {"distances_Å": {"M–X": 1.74, "M–Y": 1.91, "Y–H": 1.25, "X–H": 1.12}, "Bader_charges": {"M": 3.27, "X": -1.57, "Y": -0.8, "H": 0.7}, "gap_at_Γ_eV": {"r²SCAN+rVV10": 6.26, "PBE0-D3(BJ)": 8.16}}, "products": {"distances_Å": {"M–X": 3.0, "M–Y": 1.59, "Y–H": 2.04, "X–H": 0.96}, "Bader_charges": {"M": 3.27, "X": -1.46, "Y": -0.85, "H": 0.67}, "Y's_neighbours_Å": "Si 1.59", "gap_at_Γ_eV": {"r²SCAN+rVV10": 6.28, "PBE0-D3(BJ)": 8.19}}, "atoms_about_M_at_the_top_Å": "Si(M) 0.00 0.00 0.00; O -0.33 -1.18 1.03; O -1.17 1.13 -0.14; O 1.17 0.83 0.87; O(X) 1.08 -0.31 -1.33; F(Y) -0.90 -1.05 -1.32; H(H) 0.24 -0.87 -1.81; Si -2.59 1.35 0.61; Si 2.66 0.01 -1.71; O 3.04 1.34 -0.89; O -3.27 -1.83 -0.47; O 3.57 -1.22 -1.22; O 2.60 0.18 -3.31; O -2.73 -1.43 -3.05; Si -3.03 -2.53 -1.90; O -1.84 -3.62 -2.03", "rates": {"25 °C": {"log10_prefactor_per_s": 12.7, "log10_rate_once_there_per_s": -9.3, "log10_rate_at_1_bar_per_s": -9.4, "its_range_over_the_methods": [-11.5, -9.4], "free_energy_of_reaction_eV": 0.72}, "400 °C": {"log10_prefactor_per_s": 12.0, "log10_rate_once_there_per_s": 2.2, "log10_rate_at_1_bar_per_s": -1.0, "its_range_over_the_methods": [-2.1, -1.0], "free_energy_of_reaction_eV": 1.27}, "900 °C": {"log10_prefactor_per_s": 11.7, "log10_rate_once_there_per_s": 6.1, "log10_rate_at_1_bar_per_s": 1.8, "its_range_over_the_methods": [1.2, 1.8], "free_energy_of_reaction_eV": 1.98}}}}], "run_times": ["r²SCAN+rVV10 relaxation of the film alone, in VASP, 3 runs (108 atoms): 182 to 308 s each on 16 vCPUs (AMD EPYC).", "a search for the reaction's paths with the learned potential PET-MAD and D3(BJ), 3 runs (110 atoms): 3,679 to 4,141 s each on 8 vCPUs (AMD EPYC).", "r²SCAN+rVV10 search for the saddle and its two sides, in VASP, with the learned potential PET-MAD choosing the steps, 6 runs (110 atoms): 1,546 to 3,109 s each on 16 vCPUs (AMD EPYC, Intel Xeon).", "r²SCAN+rVV10 relaxation of the products, in VASP, with the learned potential PET-MAD choosing the steps, 6 runs (110 atoms): 204 to 581 s each on 16 vCPUs (AMD EPYC, Intel Xeon).", "single points in r²SCAN+rVV10, then rev-vdW-DF2, then r²SCAN, then PBE0-D3(BJ), in VASP, 20 runs (2 to 110 atoms): 238 to 2,411 s each on 16 vCPUs (AMD EPYC, Intel Xeon).", "r²SCAN+rVV10 vibrations of the reacting atoms, by finite differences, in VASP, 24 runs (108 to 110 atoms): 546 to 2,423 s each on 16 vCPUs (AMD EPYC, Intel Xeon).", "r²SCAN+rVV10 single points with no spin, opposed spins and as a triplet, in VASP, 12 runs (110 atoms): 565 to 1,550 s each on 16 vCPUs (AMD EPYC, Intel Xeon).", "r²SCAN+rVV10 relaxation of the film once the gas is taken out, in VASP, with the learned potential PET-MAD choosing the steps, 6 runs (108 atoms): 240 to 410 s each on 16 vCPUs (AMD EPYC, Intel Xeon).", "r²SCAN+rVV10 relaxation and vibrations of the free gas, in VASP (2 atoms): 341 s on 16 vCPUs (Intel Xeon)."]}